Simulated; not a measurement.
{"formula": "C13H13NOS", "space_group": "P2_1", "property": "orbital make-up of the electronic states", "method": {"name": "r²SCAN+rVV10, with Löwdin's projections of the states", "program": "our DFT code", "known_error": "In our tests on 61 crystals, our DFT code and VASP agreed within 0.05 eV on a centre and 1 point on a share nine times in ten, but another choice of orbitals often changes a share by 10 to 60% of itself, and typically moves a centre by 0.1 eV, or by 0.3 for an early metal's d and 0.7 for a metal's p."}, "notes": ["Our DFT code projects the states on free atoms' orbitals, made orthogonal by Löwdin's method, and our own script averages over energy, so counts and shares are approximate.", "A shell's centre is the mean energy of the middle 80% of its filled states, over all its element's atoms, and its marks are the means around their 10% and 90% points. Its count includes its share of the bonds, so a formally empty shell has one too.", "Energies are from the valence-band top, and states are counted down to −12 eV. A shell may have gaps between its marks, so its centre is a mean and needn't be a level. Weight in a distant band can pull a mark far out, and the centre too.", "The shares of the highest filled and the lowest empty state are means over any states that are degenerate with them. Those within 0.3 eV can differ, since a flatter band nearby can outweigh that state.", "The rest of the states lies in shells that aren't named, such as most elements' outer s, or in no orbital, as between the atoms.", "The remaining notes are on the crystal's structure and ground state.", "In a crystal of molecules, the gap in r²SCAN+rVV10 was typically 35 to 45% narrower than by G₀W₀ in our tests."], "caution": "Some of these results are doubtful; see the notes after them.", "structure": {"cell": {"a": 6.033, "b": 12.124, "c": 7.827, "beta": 94.67}, "sites": [["C", "2a", 0.0315, 0, 0.0257], ["C", "2a", 0.0628, 0.5665, 0.3136], ["C", "2a", 0.0684, 0.9628, 0.21], ["C", "2a", 0.0829, 0.709, 0.7318], ["C", "2a", 0.086, 0.8368, 0.2277], ["C", "2a", 0.1453, 0.0865, 0.7699], ["C", "2a", 0.1479, 0.2036, 0.3335], ["C", "2a", 0.1773, 0.4796, 0.059], ["C", "2a", 0.1927, 0.0537, 0.9394], ["C", "2a", 0.2079, 0.7996, 0.7181], ["C", "2a", 0.2245, 0.5127, 0.2276], ["C", "2a", 0.2948, 0.1192, 0.3468], ["C", "2a", 0.4483, 0.9389, 0.3232], ["H", "2a", 0.0068, 0.7953, 0.1156], ["H", "2a", 0.0127, 0.8081, 0.3426], ["H", "2a", 0.0743, 0.4872, 0.722], ["H", "2a", 0.1005, 0.5927, 0.4449], ["H", "2a", 0.1395, 0.8742, 0.6581], ["H", "2a", 0.1609, 0.6376, 0.7945], ["H", "2a", 0.2169, 0.281, 0.3842], ["H", "2a", 0.2711, 0.1287, 0.7031], ["H", "2a", 0.3033, 0.4372, -0.0081], ["H", "2a", 0.3548, 0.0712, 0.004], ["H", "2a", 0.3864, 0.4963, 0.2931], ["H", "2a", 0.3805, 0.8013, 0.7688], ["H", "2a", 0.4621, 0.1349, 0.4029], ["O", "2a", 0.3681, 0.4652, 0.6139], ["N", "2a", 0.268, 0.0091, 0.2999], ["S", "2a", 0.3797, 0.8047, 0.2481]], "relaxed_in": "r²SCAN+rVV10", "starting_structure": "a measured one from the Crystallography Open Database"}, "values": {"filled_shells": {"C 2p": {"electrons_per_atom": 2.8, "centre_eV": -5.2, "lower_mark_eV": -9.7, "upper_mark_eV": -1.4}, "H 1s": {"electrons_per_atom": 0.7, "centre_eV": -6.07, "lower_mark_eV": -10.2, "upper_mark_eV": -3.3}, "O 2p": {"electrons_per_atom": 4.6, "centre_eV": -4.14, "lower_mark_eV": -7.6, "upper_mark_eV": -1.7}, "N 2p": {"electrons_per_atom": 3.3, "centre_eV": -6.48, "lower_mark_eV": -11.3, "upper_mark_eV": -1.2}, "S 3p": {"electrons_per_atom": 4.0, "centre_eV": -3.27, "lower_mark_eV": -7.4, "upper_mark_eV": -1.1}}, "shares_within_0.3_eV_of_the_valence_band_top_percent": {"C 2p": 71, "N 2p": 15, "S 3p": 8, "O 2p": 3, "H 1s": 1, "the rest": 2}, "shares_within_0.3_eV_of_the_conduction_band_bottom_percent": {"C 2p": 81, "O 2p": 7, "S 3p": 4, "H 1s": 1, "the rest": 7}, "shares_of_the_highest_filled_state_percent": {"C 2p": 69, "N 2p": 14, "S 3p": 14, "O 2p": 1, "H 1s": 1, "the rest": 1}, "shares_of_the_lowest_empty_state_percent": {"C 2p": 80, "O 2p": 6, "S 3p": 4, "H 1s": 2, "the rest": 8}}, "ground_state": {"method": "r²SCAN+rVV10", "program": "our DFT code", "energy_above_hull_meV_per_atom": 200, "magnetic_order": "none"}, "notes_on_the_results": {"notes": ["What a shell has below the lowest energy that is counted, as in the 2s bands of N, O and F, is left out, so its count can be short. That limit may run through a band here, so the marks and centres of H 1s and N 2p may depend on it.", "The remaining notes are on the crystal's structure and ground state.", "Its volume ends 8% smaller than in the measured structure from which it began. The calculation leaves out thermal and zero-point expansion."]}, "run_times": {"this_property": ["Our DFT code, r²SCAN+rVV10 single point with density of states (58 atoms, 48 k-points, 315-point k-mesh for the density of states): 2.7 min on 16 vCPUs (AMD EPYC)."]}}